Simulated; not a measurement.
{"material": "amorphous Ti₀.₉Sc₀.₁O₁.₉₅ on 4H-SiC", "family": "amorphous insulators on GaN and silicon carbide", "design": {"channel": "4H-SiC", "host": "Ti", "guest": "Sc", "share": 0.1, "nitrogen": 0}, "what": "one cell of amorphous Ti₀.₉Sc₀.₁O₁.₉₅", "formula": "Sc4Ti32O70", "method": "Quenched from the melt with the learned potential PET-MAD, which also gave the vibrations, and relaxed with its cell in r²SCAN (our DFT code). The gap with vibrations is from one snapshot, so its difference from the gap at rest is noisy. A gap is at Γ. It passes over one filled level for every 20 anions, and up to as many empty ones that are spread over fewer than ten atoms. The number of empty levels that are passed over is 1 in r²SCAN, 1 in HSE06, and in dielectric-dependent PBE0 1 at rest and 2 in the snapshot. So those four gaps may not all end on the same level. With 1 empty level passed over in each, and the same filled ones, the gaps would be 3.41, 4.62, 5.16 and 4.94 eV. Our DFT code is version 0.2.0, and VASP is version 6.6.1, in our patched build r10. PET-MAD gives forces in two ways, as the gradient of its energy and by a quicker direct prediction, which needn't agree with it. This cell was quenched with the gradient, and the glasses in the method's own check against measurements with the direct forces. The optical permittivity is from r²SCAN in VASP.", "check_against_measurements": {"summary": "Barriers for holes were compared with 18 photoemission values from three groups, mostly of simple oxides on GaN. A change of insulator within one group's values was 0.63 eV off, against 1.03 eV for predicting no change, but among the metal oxides alone it was hardly better than predicting no change. Barriers for electrons failed the same check (1.6 eV off, no better than no change), and oxynitrides, the interface's own dipole and the other properties are unchecked.", "properties": {"barrier for holes": {"bar": "missed, with an error in a change of 0.63 eV, where 0.5 was allowed and predicting no change gives 1.03", "least_change_taken_as_resolved": "0.65 eV"}}, "failed": {"barrier for electrons": "an error in a change of 1.63 eV, against a bar of 0.50 and 1.60 for predicting no change"}}, "known_limit": "Against 12 measured cases on GaN and SiC, ten of this method's conduction edges were within about 0.8 eV, as often high as low. MgO's was about 3 eV too low, and that of an oxide of Al and Ti 1.5 eV too high. So a change in the barrier for electrons between insulators was no better than predicting none.", "caveats": ["By our own rule, a cell is partly crystallised if its cations' strongest Bragg peak is over half a perfect crystal's. Glassy ones have 0.15 to 0.4 of it, and some lie between.", "The hybrid's gaps of these glasses can miss those of real films by about 2 eV either way. Silica's is 9.9 eV against a measured 8.9 (Afanas'ev and Stesmans, 2000), and MgO's barriers on GaN are 2.3 eV for holes and 0.1 for electrons, against a measured 1.2 and 2.8 (Supardan and colleagues, 2019)."], "quench_ps": 14.7, "partly_crystallised": false, "density_g_cm3": 3.272, "optical_permittivity_zz": 4.412, "gap_ev": {"r2scan": 3.409, "hse06": 4.621, "dielectric_dependent_pbe0": 5.164, "dielectric_dependent_pbe0_with_vibrations": 5.014}, "cations": {"Sc": {"anions_around": 6.0, "median_bond_angstrom": 2.165}, "Ti": {"anions_around": 5.188, "median_bond_angstrom": 1.895}}, "largest_force_left_ev_angstrom": 0.038, "structure_from_learned_potential": {"lattice_angstrom": [[11.31, 0.0, 0.0], [0.0, 11.31, 0.0], [0.0, 0.0, 11.31]], "sites_fractional": [["O", 0.071, 0.6488, 0.3068], ["O", 0.452, 0.2882, 0.1396], ["O", 0.1123, 0.6858, 0.0749], ["O", 0.415, 0.0991, 0.7393], ["O", 0.1985, 0.4802, 0.5446], ["O", 0.994, 0.4906, 0.6378], ["Ti", 0.7814, 0.4414, 0.4445], ["Ti", 0.5718, 0.5703, 0.3814], ["Ti", 0.8038, 0.7305, 0.9087], ["O", 0.5682, 0.4872, 0.7594], ["Ti", 0.9444, 0.1683, 0.343], ["O", 0.8815, 0.0428, 0.2727], ["O", 0.1098, 0.1303, 0.0869], ["Ti", 0.3078, 0.7241, 0.101], ["Ti", 0.1303, 0.9694, 0.0891], ["O", 0.0313, 0.9268, 0.9762], ["Ti", 0.4616, 0.1207, 0.1599], ["O", 0.106, 0.1388, 0.3439], ["O", 0.2556, 0.4468, 0.8276], ["O", 0.2879, 0.7552, 0.2586], ["Ti", 0.8009, 0.2112, 0.5731], ["Ti", 0.0537, 0.9202, 0.816], ["Ti", 0.5914, 0.3443, 0.239], ["O", 0.7239, 0.868, 0.6283], ["O", 0.766, 0.3737, 0.6134], ["O", 0.9656, 0.9526, 0.6672], ["Ti", 0.0265, 0.1214, 0.6584], ["O", 0.9109, 0.5121, 0.4076], ["O", 0.3059, 0.5508, 0.1214], ["O", 0.01, 0.4822, 0.0857], ["Sc", 0.2886, 0.1829, 0.6588], ["O", 0.1257, 0.2805, 0.688], ["O", 0.8316, 0.5757, 0.7964], ["O", 0.1012, 0.0744, 0.7935], ["Ti", 0.2404, 0.0853, 0.4031], ["O", 0.0382, 0.502, 0.8575], ["Ti", 0.0545, 0.2802, 0.0988], ["O", 0.5174, 0.8011, 0.5976], ["O", 0.2918, 0.3621, 0.3337], ["Sc", 0.4416, 0.9059, 0.9775], ["O", 0.2463, 0.9312, 0.4116], ["O", 0.4881, 0.4754, 0.2443], ["O", 0.3472, 0.0873, 0.2555], ["Ti", 0.411, 0.434, 0.7674], ["Ti", 0.4886, 0.1538, 0.8668], ["Ti", 0.769, 0.2489, 0.9968], ["Sc", 0.1748, 0.519, 0.9937], ["O", 0.2708, 0.8932, 0.0491], ["O", 0.3709, 0.6077, 0.696], ["O", 0.2057, 0.3556, 0.0862], ["Ti", 0.9096, 0.8837, 0.3014], ["O", 0.6958, 0.3221, 0.1165], ["Ti", 0.2907, 0.7267, 0.7923], ["Ti", 0.9933, 0.6402, 0.1629], ["O", 0.4085, 0.0956, 0.9945], ["O", 0.2763, 0.6625, 0.9308], ["O", 0.5815, 0.7264, 0.369], ["O", 0.8877, 0.7634, 0.2015], ["O", 0.5372, 0.3276, 0.4203], ["O", 0.4273, 0.8149, 0.8164], ["O", 0.2024, 0.7096, 0.4878], ["O", 0.5454, 0.9795, 0.4295], ["Ti", 0.337, 0.4049, 0.183], ["Ti", 0.9042, 0.4742, 0.9466], ["O", 0.1467, 0.6407, 0.7114], ["O", 0.9332, 0.3038, 0.9838], ["O", 0.6506, 0.1675, 0.9122], ["O", 0.9432, 0.7706, 0.8247], ["O", 0.0019, 0.8539, 0.4339], ["O", 0.5809, 0.1695, 0.2781], ["Ti", 0.3017, 0.6035, 0.5504], ["Ti", 0.1331, 0.436, 0.7042], ["O", 0.5855, 0.9645, 0.8609], ["O", 0.3771, 0.1776, 0.4837], ["O", 0.6629, 0.7273, 0.8241], ["O", 0.7846, 0.8673, 0.4188], ["O", 0.4206, 0.5345, 0.4616], ["O", 0.4474, 0.3093, 0.8603], ["Ti", 0.5847, 0.8375, 0.7438], ["O", 0.7724, 0.8657, 0.9836], ["O", 0.8869, 0.1906, 0.7092], ["Ti", 0.6184, 0.8442, 0.4793], ["O", 0.7634, 0.3854, 0.8804], ["Ti", 0.7216, 0.4631, 0.7447], ["O", 0.9717, 0.2851, 0.2302], ["O", 0.5713, 0.9931, 0.101], ["O", 0.081, 0.8992, 0.2285], ["O", 0.3731, 0.3516, 0.6324], ["O", 0.6683, 0.5517, 0.5068], ["Ti", 0.3897, 0.362, 0.4608], ["Ti", 0.8821, 0.8561, 0.5604], ["Ti", 0.9872, 0.6353, 0.7327], ["Ti", 0.1689, 0.8047, 0.3468], ["O", 0.931, 0.1207, 0.508], ["Sc", 0.0441, 0.5931, 0.4797], ["O", 0.1729, 0.0993, 0.5613], ["O", 0.8174, 0.278, 0.4149], ["O", 0.8093, 0.1033, 0.0481], ["O", 0.8479, 0.6151, 0.0192], ["O", 0.1894, 0.8534, 0.7814], ["O", 0.4543, 0.7584, 0.0692], ["Ti", 0.5427, 0.1372, 0.4394], ["O", 0.9329, 0.7036, 0.5904], ["Ti", 0.692, 0.0058, 0.9944], ["O", 0.653, 0.1478, 0.5558], ["O", 0.6918, 0.4662, 0.3058]]}, "structure_after_r2scan": {"lattice_angstrom": [[10.961, 0.188, 0.228], [0.188, 11.568, -0.15], [0.228, -0.15, 11.344]], "sites_fractional": [["O", 0.0475, 0.6576, 0.3098], ["O", 0.4562, 0.2895, 0.1401], ["O", 0.1108, 0.6851, 0.078], ["O", 0.412, 0.0927, 0.7407], ["O", 0.2062, 0.4697, 0.5446], ["O", 0.9945, 0.4891, 0.6387], ["Ti", 0.7777, 0.4315, 0.4431], ["Ti", 0.569, 0.5712, 0.3834], ["Ti", 0.7964, 0.7332, 0.9039], ["O", 0.5694, 0.4886, 0.7726], ["Ti", 0.9409, 0.167, 0.3424], ["O", 0.8742, 0.044, 0.275], ["O", 0.1203, 0.1213, 0.083], ["Ti", 0.3159, 0.7165, 0.097], ["Ti", 0.1293, 0.9623, 0.0895], ["O", 0.033, 0.9177, 0.9769], ["Ti", 0.4675, 0.1253, 0.1597], ["O", 0.1076, 0.1275, 0.344], ["O", 0.2578, 0.4492, 0.8286], ["O", 0.2847, 0.7425, 0.2549], ["Ti", 0.7929, 0.2116, 0.5765], ["Ti", 0.0473, 0.9167, 0.8153], ["Ti", 0.5954, 0.3443, 0.241], ["O", 0.7185, 0.874, 0.6283], ["O", 0.7643, 0.3733, 0.613], ["O", 0.959, 0.9524, 0.667], ["Ti", 0.0187, 0.113, 0.6632], ["O", 0.9202, 0.4819, 0.4082], ["O", 0.3131, 0.5467, 0.1114], ["O", 0.0008, 0.4935, 0.09], ["Sc", 0.2933, 0.1827, 0.6561], ["O", 0.1263, 0.2789, 0.6965], ["O", 0.8257, 0.5825, 0.7908], ["O", 0.0872, 0.0694, 0.7988], ["Ti", 0.2428, 0.0773, 0.4069], ["O", 0.0371, 0.5083, 0.8584], ["Ti", 0.064, 0.2696, 0.0967], ["O", 0.5044, 0.8234, 0.602], ["O", 0.2847, 0.3698, 0.3326], ["Sc", 0.4519, 0.9046, 0.991], ["O", 0.2522, 0.924, 0.4087], ["O", 0.4872, 0.4756, 0.2468], ["O", 0.3548, 0.0867, 0.2597], ["Ti", 0.4177, 0.421, 0.7734], ["Ti", 0.4892, 0.1405, 0.867], ["Ti", 0.7805, 0.2505, 0.9892], ["Sc", 0.1753, 0.5214, 0.9944], ["O", 0.2757, 0.8858, 0.0523], ["O", 0.3843, 0.6229, 0.6938], ["O", 0.2051, 0.3581, 0.0869], ["Ti", 0.9067, 0.8892, 0.2996], ["O", 0.7066, 0.3212, 0.1151], ["Ti", 0.3021, 0.7319, 0.7958], ["Ti", 0.9813, 0.6499, 0.1618], ["O", 0.407, 0.0943, 0.9995], ["O", 0.2792, 0.6622, 0.9296], ["O", 0.5764, 0.7253, 0.3784], ["O", 0.8742, 0.7794, 0.1937], ["O", 0.5336, 0.3302, 0.4187], ["O", 0.4253, 0.829, 0.8288], ["O", 0.1959, 0.699, 0.4805], ["O", 0.5466, 0.9863, 0.4241], ["Ti", 0.3384, 0.4072, 0.1831], ["Ti", 0.9044, 0.4798, 0.9549], ["O", 0.1553, 0.6317, 0.703], ["O", 0.9468, 0.3087, 0.9849], ["O", 0.6539, 0.1707, 0.9168], ["O", 0.9408, 0.7688, 0.8169], ["O", 0.0031, 0.8673, 0.4358], ["O", 0.5881, 0.1733, 0.2739], ["Ti", 0.2896, 0.6056, 0.5662], ["Ti", 0.1353, 0.4309, 0.7065], ["O", 0.587, 0.977, 0.8611], ["O", 0.3724, 0.18, 0.4808], ["O", 0.6556, 0.74, 0.8215], ["O", 0.7832, 0.8625, 0.4217], ["O", 0.4163, 0.5352, 0.4667], ["O", 0.4496, 0.2979, 0.8571], ["Ti", 0.5834, 0.8529, 0.7416], ["O", 0.7761, 0.8739, 0.973], ["O", 0.8722, 0.1875, 0.7144], ["Ti", 0.6101, 0.8503, 0.4787], ["O", 0.7734, 0.39, 0.8825], ["Ti", 0.7275, 0.4634, 0.7493], ["O", 0.9759, 0.2773, 0.2305], ["O", 0.5813, 0.9988, 0.1023], ["O", 0.0803, 0.8954, 0.2295], ["O", 0.3778, 0.3485, 0.6347], ["O", 0.6652, 0.5489, 0.5059], ["Ti", 0.3786, 0.3731, 0.4623], ["Ti", 0.8847, 0.8527, 0.5582], ["Ti", 0.9868, 0.634, 0.7237], ["Ti", 0.1679, 0.8036, 0.352], ["O", 0.9317, 0.1279, 0.5095], ["Sc", 0.0449, 0.5777, 0.4679], ["O", 0.173, 0.0948, 0.5663], ["O", 0.8029, 0.2693, 0.4117], ["O", 0.8272, 0.1069, 0.0355], ["O", 0.8378, 0.6234, 0.0155], ["O", 0.1849, 0.847, 0.7682], ["O", 0.4667, 0.7541, 0.069], ["Ti", 0.542, 0.1422, 0.4336], ["O", 0.9393, 0.7, 0.5806], ["Ti", 0.7032, 0.0164, 0.9901], ["O", 0.6424, 0.1527, 0.5582], ["O", 0.6955, 0.4641, 0.304]]}, "run_times": ["r²SCAN and HSE06 on the channel's crystal in our DFT code (8 atoms): 8 s on 16 vCPUs (Intel Xeon).", "melt and quench of the insulator on the channel with PET-MAD, 10 runs (283 atoms): 790 to 1,764 s each on 16 vCPUs (AMD EPYC, Intel Xeon).", "r²SCAN relaxation of the stack in our DFT code, 10 runs (379 atoms): 223 to 620 s each on 16 vCPUs (AMD EPYC, Intel Xeon).", "melt, quench and vibrations of the glass with PET-MAD, on its energy's gradient, 6 runs (106 atoms): 3,785 to 3,989 s each on 4 vCPUs (AMD EPYC).", "r²SCAN relaxation of the glass in our DFT code, 6 runs (106 atoms): 157 to 917 s each on 16 vCPUs (AMD EPYC, Intel Xeon).", "levels of the glass in our DFT code, once with HSE06 and twice with dielectric-dependent PBE0, 6 runs (106 atoms): 268 to 999 s each on 16 vCPUs (AMD EPYC, Intel Xeon)."]}